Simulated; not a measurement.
{"film": "amorphous Ga–Zn oxide (Ga:Zn = 1:2)", "defect": "one H in an oxygen vacancy", "method": "Plane-wave PAW DFT in VASP 6.6.1, with the potentials In_d, Ga_d_GW, Zn, O and H, at 450 eV, in a periodic amorphous cell of about 72 metal atoms, made self-consistent at the one k-point (¼, ¼, ¼). Each run begins with a rough one in PBEsol, which in a charged cell gives a BRMIX warning, as it starts from neutral atoms. Every run is a single point at a structure that r²SCAN relaxed in our DFT code, in a cell that a learned potential had quenched. A defect's structure is a minimum from a search about one site. It needn't be the lowest there, nor its charge the stable one. The cell has one defect for about 100 O, and a uniform background cancels any charge. Its O are matched to the perfect film's by the least movement, which also names any vacant site, and a distance from the defect is from the nearest of that site and its H. r²SCAN and LAK are meta-GGAs, and HSE06 is a screened hybrid. A hyperfine coupling, as ESR or ENDOR sees it, is between the cell's one unpaired electron and a nucleus, with the atoms at rest, scalar relativity and no spin–orbit coupling. It has an isotropic (Fermi contact) part and a dipolar one, and its principal values include both. The core's polarisation is included for O, and left out for the metals. The nuclear g-factors are 5.586 for ¹H, −0.758 for ¹⁷O, 1.231 for ¹¹⁵In, 1.344 for ⁶⁹Ga and 0.350 for ⁶⁷Zn, from PySCF's table. An atom's spin is that within its own sphere, so the atoms' spins add up to less than one, and H's small sphere holds only about 37% of a neutral H atom's. The spread is the share of the atoms over which the spin lies, by the participation ratio of their spins' sizes. The pattern's standard deviation is that in field of all the ESR lines together, resolved splittings included, from the couplings of all the cell's In, Ga and H, taken as those isotopes, over all directions, at a g of 2 and in a much greater field. It isn't one line's width, and where one nucleus gives most of it, ESR may see separate lines. In, Ga and Zn count as bonded to O within 2.65, 2.35 and 2.5 Å, and to H within 2.45, 2.2 and 2.25, and H to O within 1.3.", "film's_making": "The film is modelled by 7 cubic, periodic and stoichiometric cells of 156 atoms, with no surface and no hydrogen of their own. A learned potential cooled each from a melt, at 30 K/ps from 1,900 to 700 K, at no pressure. Most compositions were cooled more slowly, but those like this one then tend to crystallise. 1 more of this film's cells was dropped for beginning to crystallise. r²SCAN relaxed the cells to zero pressure, though a cube keeps a shear stress of about 1 GPa, and aged them: it put a vacancy (neutral, and +2) or a proton at each O, or a hydride beside each metal atom, relaxed, undid that and relaxed again, and kept any form that was over 0.04 eV lower with no O–O or metal–metal bond. A wider search can still find lower ones. A sputtered or ALD film isn't made so, and its structure may differ.", "known_errors": "Such a form is almost never the stable one, and many sites have none. Of about 2,100, 99% lay over the mean of the two neighbouring charges in HSE06, and a neutral H atom by 1.7 to 3.2 eV. In eight small radicals in r²SCAN, each element's largest principal values were on average within 3% of those of PySCF with all electrons. In another, whose spin lies in a p orbital of O, r²SCAN's isotropic part there was 50% too large, and HSE06's 4%. At a Zn with spin in its d shell, the core's term that is left out can exceed the isotropic coupling. In six defects' cells in r²SCAN, four k-points moved the largest isotropic coupling by at most 3%, though in three the gap closed, so a larger cell, which wasn't tried, might not hold the electron so. LAK's and HSE06's values are at r²SCAN's structure, and would differ at their own. No second code has repeated a film.", "lab_check": "Against the largest principal values at ten nuclei, of interstitial Zn in ZnSe, H in CaF₂, muonium in MgO and the radicals ZnH, GaO and InO, HSE06's median miss was 5%, with eight within 30%, which passes our bars of 15% and three quarters. r²SCAN's was 5%, and LAK's 6%. But the only Ga and In among them, in GaO and InO, were 46 and 68% too small in HSE06, 30 and 44% in r²SCAN, and 10 and 12% in LAK. We found no measured coupling of a vacancy, or in a film.", "series": "Hyperfine couplings: single H atoms in oxygen vacancies in amorphous Ga–Zn oxide (Ga:Zn = 1:2)", "cell": {"name": "cell 1, site 123", "atoms_with_no_defect": "Ga24 Zn48 O84", "side_Å": 12.56, "film's_density_g/cm³": 5.14}, "charge": "0", "hydrogen_is": "H on metal", "metals_about_the_vacant_site_in_the_perfect_film": "GaZn3", "electrons": "one more than O²⁻, OH⁻, H⁻ and H₂ need", "spin's_spread": {"r²SCAN": 0.046, "LAK": 0.05, "HSE06": 0.039}, "atom_with_the_most_spin_in_its_sphere": {"r²SCAN": "Zn 42", "LAK": "Zn 27", "HSE06": "Zn 42"}, "nuclei,_which_are_any_H_and_the_atoms_with_the_most_spin_or_contact_density": [{"nucleus": "¹H of atom 155", "neighbours_(and_how_many_O_each_metal_has)": "Ga at 1.64 Å (4 O), Zn at 1.73 Å (4 O); nearest O at 2.48 and 2.54 Å", "spin_in_s,_p_and_d": {"r²SCAN": "0.003 0.000 0.000", "LAK": "0.003 0.000 0.000", "HSE06": "0.002 0.000 0.000"}, "isotropic_coupling_MHz": {"r²SCAN": 11.8, "LAK": 12.5, "HSE06": 8.3}, "principal_values_MHz": {"r²SCAN": [10.0, 10.3, 15.2], "LAK": [10.7, 11.0, 15.7], "HSE06": [6.4, 6.6, 12.0]}}, {"nucleus": "⁶⁷Zn of atom 42", "neighbours": "O at 1.92, 2.01 and 2.03 Å; nearest metal Zn at 2.80 Å", "from_the_defect_Å": 1.88, "in_the_perfect_film": "O at 1.87, 1.97, 1.99 and 2.09 Å; nearest metal Zn at 2.88 Å", "moved_from_there_Å": 0.72, "spin_in_s,_p_and_d": {"r²SCAN": "0.066 0.051 -0.003", "LAK": "0.065 0.050 -0.002", "HSE06": "0.069 0.051 -0.002"}, "isotropic_coupling_MHz": {"r²SCAN": 299, "LAK": 285, "HSE06": 304}, "principal_values_MHz": {"r²SCAN": [291, 292, 316], "LAK": [276, 277, 303], "HSE06": [295, 295, 321]}}, {"nucleus": "⁶⁷Zn of atom 27", "neighbours": "O at 1.93, 1.96 and 2.07 Å; nearest metal Zn at 3.00 Å", "from_the_defect_Å": 1.74, "in_the_perfect_film": "O at 1.91, 1.93, 1.99 and 2.06 Å; nearest metal Zn at 3.03 Å", "moved_from_there_Å": 0.25, "spin_in_s,_p_and_d": {"r²SCAN": "0.064 0.044 0.005", "LAK": "0.063 0.044 0.006", "HSE06": "0.067 0.045 0.005"}, "isotropic_coupling_MHz": {"r²SCAN": 296, "LAK": 280, "HSE06": 300}, "principal_values_MHz": {"r²SCAN": [287, 291, 312], "LAK": [270, 274, 296], "HSE06": [290, 293, 316]}}, {"nucleus": "¹⁷O of atom 119", "neighbours_(and_how_many_O_each_metal_has)": "Ga at 1.83 Å (4 O), Zn at 1.93 Å (3 O), Zn at 2.05 Å (4 O)", "from_the_defect_Å": 3.37, "in_the_perfect_film": "Ga at 1.83 Å (4 O), Zn at 1.93 Å (4 O), Zn at 2.02 Å (4 O)", "moved_from_there_Å": 0.06, "spin_in_s,_p_and_d": {"r²SCAN": "0.004 0.029 0.000", "LAK": "0.004 0.032 0.000", "HSE06": "0.004 0.028 0.000"}, "isotropic_coupling_MHz": {"r²SCAN": -33.3, "LAK": -33.2, "HSE06": -32.8}, "principal_values_MHz": {"r²SCAN": [-27.2, -27.4, -45.2], "LAK": [-27.1, -27.2, -45.5], "HSE06": [-26.9, -27.1, -44.4]}}, {"nucleus": "¹⁷O of atom 74", "neighbours_(and_how_many_O_each_metal_has)": "Ga at 1.82 Å (4 O), Ga at 1.84 Å (4 O), Zn at 1.96 Å (3 O)", "from_the_defect_Å": 2.49, "in_the_perfect_film": "Ga at 1.81 Å (4 O), Ga at 1.83 Å (4 O), Zn at 1.99 Å (4 O)", "moved_from_there_Å": 0.42, "spin_in_s,_p_and_d": {"r²SCAN": "0.005 0.025 0.000", "LAK": "0.005 0.030 0.000", "HSE06": "0.005 0.023 0.000"}, "isotropic_coupling_MHz": {"r²SCAN": -49.7, "LAK": -50.9, "HSE06": -49.2}, "principal_values_MHz": {"r²SCAN": [-44.5, -44.6, -60.0], "LAK": [-45.1, -45.4, -62.2], "HSE06": [-44.3, -44.5, -59.0]}}, {"nucleus": "⁶⁷Zn of atom 57", "neighbours": "O at 1.94, 1.96, 2.05 and 2.14 Å; nearest metal Ga at 2.89 Å", "from_the_defect_Å": 5.11, "in_the_perfect_film": "O at 1.94, 1.97, 1.98 and 2.05 Å; nearest metal Ga at 3.01 Å", "moved_from_there_Å": 0.16, "spin_in_s,_p_and_d": {"r²SCAN": "0.002 0.001 0.000", "LAK": "0.002 0.001 0.000", "HSE06": "0.002 0.001 0.000"}, "isotropic_coupling_MHz": {"r²SCAN": 8.5, "LAK": 7.4, "HSE06": 7.0}, "principal_values_MHz": {"r²SCAN": [8.2, 8.3, 8.9], "LAK": [7.1, 7.2, 7.9], "HSE06": [6.8, 6.9, 7.4]}}, {"nucleus": "⁶⁹Ga of atom 13", "neighbours": "O at 1.83, 1.83, 1.87 and 1.89 Å; nearest metal Ga at 2.93 Å", "from_the_defect_Å": 4.3, "in_the_perfect_film": "O at 1.83, 1.83, 1.87 and 1.89 Å; nearest metal Ga at 2.94 Å", "moved_from_there_Å": 0.06, "spin_in_s,_p_and_d": {"r²SCAN": "0.001 0.000 0.000", "LAK": "0.001 0.000 0.000", "HSE06": "0.001 0.000 0.000"}, "isotropic_coupling_MHz": {"r²SCAN": 26.7, "LAK": 20.7, "HSE06": 20.2}, "principal_values_MHz": {"r²SCAN": [26.0, 26.4, 27.7], "LAK": [20.0, 20.3, 21.7], "HSE06": [19.6, 19.9, 21.0]}}], "ESR_pattern's_standard_deviation_mT": {"whole": {"r²SCAN": 1.7, "LAK": 1.4, "HSE06": 1.4}, "without_the_nucleus_that_adds_most": {"r²SCAN": 1.3, "LAK": 1.1, "HSE06": 1.1}}, "run_times": ["r²SCAN single point with spin, and hyperfine couplings, in VASP (156 atoms): 1,053 s on 16 vCPUs (Intel Xeon).", "LAK single point with spin, and hyperfine couplings, in VASP (156 atoms): 1,809 s on 16 vCPUs (AMD EPYC).", "HSE06 single point with spin, and hyperfine couplings, in VASP (156 atoms): 2,917 s on 32 vCPUs (AMD EPYC)."]}